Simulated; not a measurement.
{"formula": "Ca4Al6O12S", "space_group": "I-43m", "property": "electric field gradients and quadrupole couplings", "method": {"name": "r²SCAN", "program": "dft", "known_error": "In our tests on 74 crystals, 83 quadrupole couplings of various elements lay typically 10% from the measured ones, and within 25% four times in five, though small ones can be far off."}, "notes": ["The gradients are for atoms at rest. Vzz is the tensor's principal value of largest size. A coupling is the size of eQVzz/h, for the isotope's tabulated quadrupole moment Q (Stone, IAEA, INDC(NDS)-0833, 2021).", "The remaining notes are on the crystal's structure and ground state.", "The gap in r²SCAN is typically 20 to 30% too narrow, by our tests."], "structure": {"cell": {"a": 9.022}, "sites": [["Ca", "8c", 0.1777, 0.1777, 0.1777], ["Al", "12d", 0.25, 0.5, 0], ["O", "24g", 0.146, 0.146, 0.4252], ["S", "2a", 0, 0, 0]], "relaxed_in": "r²SCAN", "starting_structure": "a calculated one from the Materials Project"}, "values": {"sites": {"Ca": {"Vzz_1e21_V_per_m2": -0.36, "asymmetry": 0.0, "isotope": "43Ca", "quadrupole_coupling_size_MHz": 0.354, "highest_NQR_line_MHz": 0.076}, "Al": {"Vzz_1e21_V_per_m2": 0.74, "asymmetry": 0.0, "Vzz_axis": "along ⟨100⟩", "isotope": "27Al", "quadrupole_coupling_size_MHz": 2.62, "highest_NQR_line_MHz": 0.786}, "O": {"Vzz_1e21_V_per_m2": 2.39, "asymmetry": 0.33, "isotope": "17O", "quadrupole_coupling_size_MHz": 1.48, "highest_NQR_line_MHz": 0.434}, "S": {"Vzz_1e21_V_per_m2": 0.0}}}, "ground_state": {"method": "r²SCAN", "program": "dft", "energy_above_hull_meV_per_atom": 11, "magnetic_order": "none"}, "notes_on_the_results": {"notes": ["By Löwdin's projections, Al's p orbital along the axis of Vzz holds 0.39 electrons, and the two across it 0.41 each on average. These counts move charge from anions to cations, so they compare only between sites with like neighbours, and to about 0.03 electron. So small an imbalance says little about the gradient."]}, "run_times": {"this_property": ["r²SCAN single point with electric field gradients (23 atoms, 5×5×5 k-mesh): 15 s on 4 vCPUs (AMD EPYC).", "r²SCAN single point (23 atoms, 5×5×5 k-mesh): 8 s on 4 vCPUs (AMD EPYC).", "Together these used 92 vCPU-seconds."]}}